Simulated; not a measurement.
{"formula": "Hf", "space_group": "P6_3/mmc", "property": "orbital make-up of the electronic states", "method": {"name": "r²SCAN, with Löwdin's projections of the states", "program": "our DFT code", "known_error": "In our tests on 61 crystals, our DFT code and VASP agreed within 0.05 eV on a centre and 1 point on a share nine times in ten, but another choice of orbitals often changes a share by 10 to 60% of itself, and typically moves a centre by 0.1 eV, or by 0.3 for an early metal's d and 0.7 for a metal's p."}, "notes": ["Our DFT code projects the states on free atoms' orbitals, made orthogonal by Löwdin's method, and our own script averages over energy, so counts and shares are approximate.", "A shell's centre is the mean energy of the middle 80% of its filled states, over all its element's atoms, and its marks are the means around their 10% and 90% points. Its count includes its share of the bonds, so a formally empty shell has one too.", "Energies are from the Fermi level, and states are counted down to −17 eV. A shell may have gaps between its marks, so its centre is a mean and needn't be a level. Weight in a distant band can pull a mark far out, and the centre too.", "Densities of states are of both spins, and are converged to about 5%, except beside narrow peaks and in dips. Those at the Fermi level are averaged over about 0.1 eV, so beside a steep edge they take in its tail.", "The rest of the states lies in shells that aren't named, such as most elements' outer s, or in no orbital, as between the atoms. Most metals' empty p shells aren't projected on, so their neighbours' counts and shares take in part of that weight.", "These states are calculated without spin–orbit coupling, which would split Hf 5d.", "The remaining notes are on the crystal's structure and ground state.", "A crystal with this formula and space group has been made, but this one began from another, predicted structure, and needn't have the same arrangement of atoms."], "values": {"filled_shells": {"Hf 5d": {"electrons_per_atom": 3.0, "centre_eV": -1.59, "lower_mark_eV": -3.4, "upper_mark_eV": -0.3}}, "states_at_the_fermi_level_per_eV_per_atom": 1.16, "mean_states_per_eV_per_atom_in_ranges_from_the_fermi_level": {"−1.5 to 0 eV": 1.16, "−0.3 to 0 eV": 1.19, "0 to 0.3 eV": 1.19, "0 to 1.5 eV": 1.14}, "shares_at_the_fermi_level_percent": {"Hf 5d": 84, "the rest": 16}, "states_at_the_fermi_level_per_eV_per_atom_of_its_element": {"Hf 5d": 0.98}}, "structure": {"cell": {"a": 3.184, "c": 15.374}, "sites": [["Hf", "2b", 0, 0, 0.25], ["Hf", "4f", "1/3", "2/3", 0.083]], "relaxed_in": "r²SCAN", "starting_structure": "a calculated one from the Alexandria database"}, "ground_state": {"method": "r²SCAN", "program": "our DFT code", "energy_above_hull_meV_per_atom": 65, "magnetic_order": "none"}, "notes_on_the_results": {"notes": ["Within 1.5 eV of the Fermi level the density of states, per eV and atom and averaged over about 0.1 eV, is highest (1.42) at +0.40 eV. Within 1.5 eV of the Fermi level it is lowest (0.78) at the upper end of that range.", "The remaining notes are on the crystal's structure and ground state.", "Another structure of this formula, a measured one (COD 1539076) in space group P6_3/mmc too but with its atoms arranged differently, lies 65 meV per atom below the crystal."]}, "run_times": {"this_property": ["Our DFT code, r²SCAN single point with density of states (6 atoms, 507 k-points, 2,880-point k-mesh for the density of states): 39 s on 4 vCPUs (AMD EPYC)."]}}